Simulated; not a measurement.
{"formula": "LaAlO3", "space_group": "R-3c", "property": "a dopant's or impurity's charge states, levels and formation energy", "of": {"defect": "Ce on La's site"}, "series": ["Guests on La's site in LaAlO3 (R-3c)", "Ce on La's site in different crystals"], "results": {"r²SCAN": {"method": {"name": "r²SCAN supercell at one k-point, searched from several starting structures in PBEsol, corrected for its size, and set against HSE06's band edges, with the energies of the states that are stable or nearly so from a larger supercell of 200 atoms", "program": "VASP 6.6.1 for the supercells and the alignment of the band edges, and our DFT code for the host's permittivities, gap in HSE06 and competing phases, with our own scripts for the search, the relaxations and the size correction", "known_error": "Levels of a 4f shell weren't checked against measurement. In r²SCAN, Eu's lay 1.1 and 2.9 eV nearer the valence band, in two crystals, than an empirical model of spectra puts them. Formation energies were checked only for 8 interstitial 3d metals in Si, and were 0.43 eV (16%) from measured ones on average, and mostly too low.", "formation_energies": "They are VASP's, all lowered by 0.06 eV, which is our DFT code's difference from it on single points at a charge of 0, each with its own elements. That is because VASP's PAW files here are lighter."}, "values": {"host_band_gap_in_HSE06_eV": 5.32, "stable_charges": [1, 0], "transition_levels": [{"charges": "+1/0", "above_valence_band_eV": 2.33, "below_conduction_band_eV": 2.99}], "formation_energy_with_fermi_level_at_valence_band_top_eV": {"+1": -2.13, "0": 0.21, "-1": 5.55}, "formation_energy_with_fermi_level_in_mid_gap_eV": 0.21, "growth_for_these_energies": {"chemical_potentials_from_elements_at_0_K_eV": {"Ce": 0.0, "La": 0.0}}, "unpaired_electrons": {"+1": 0, "0": 1}, "capture_of_a_carrier": {"charge_before": 1, "captures": "electron", "zero_phonon_line_eV": 2.99, "relaxation_energy_eV": 0.73, "mean_phonon_energy_meV": 68, "huang_rhys_factor": 10.8, "classical_barrier_to_nonradiative_capture_eV": 1.73, "emission_peak_if_radiative_eV": 2.25, "emission_width_at_300_K_eV": 0.57}}, "bader_charges": {"method": "Bader's partition of r²SCAN's density in our DFT code, on VASP's structures and spins, in units of e. They are usually much smaller than formal charges.", "by_the_cell's_charge": {"+1": {"guest": 2.37, "atom_that_it_replaces": 2.15, "nearest_neighbours": [{"element": "O", "count": 12, "mean_charge": -1.54, "in_the_perfect_crystal": -1.58}]}, "0": {"guest": 2.13, "atom_that_it_replaces": 2.15, "nearest_neighbours": [{"element": "O", "count": 12, "mean_charge": -1.58, "in_the_perfect_crystal": -1.58}]}}}, "second_code": {"method": "Our DFT code repeated the stable states in r²SCAN as single points on VASP's structures and spins, with its own PAW files and its own energies of the elements. It then searched each for a lower electronic state, with the spin free and the atoms held. The structures, the band edges, any change in a larger supercell and any hydrogen-like estimate are taken from the first calculation, so those aren't checked.", "levels_above_valence_band": {"(+1/0)": {"VASP_eV": 2.33, "dft_eV": 2.33, "difference_as_percent_of_the_gap": 0.0}}, "formation_energy_from_the_elements_in_mid_gap": {"VASP_eV": 0.27, "dft_eV": 0.2, "difference_as_percent": -22.6}, "search_by_charge": {"+1": "It found no state more than 0.05 eV lower.", "0": "It found no state more than 0.05 eV lower."}}, "g0w0": {"method": "Our DFT code ran G₀W₀ from r²SCAN, without spin–orbit coupling, on the host's own cell, with a k-mesh of 3×3×3, and on the defect's closed shells, with the supercell's 80 sites and one k-point. A closed shell's quasiparticle gives the level with the atoms held, and our own code corrects that for the cell's size, taking its charge as a point. VASP's energy of the relaxation that follows is added where an electron leaves, and subtracted where one arrives. A level that takes several electrons at once is the mean of its steps. These levels weren't converged in the cell's size or checked against measurements, and a d or f level can depend strongly on the functional from which G₀W₀ starts.", "host's_gap_eV": 5.89, "levels": {"(+1/0)": {"r²SCAN's_level_as_percent_of_HSE06's_gap": 44, "doubt": "Our DFT code warned of this quasiparticle, or it mixes several of r²SCAN's orbitals.", "G₀W₀'s_level_above_its_valence_band_eV": 2.09, "as_percent_of_its_gap": 36, "steps": [{"from_charge": 1, "to_charge": 0, "G₀W₀'s_level_with_the_atoms_held_eV": 2.75, "r²SCAN's_relaxation_energy_eV": 0.73, "change_in_a_larger_supercell_eV": 0.08}]}}}}, "HSE06": {"method": {"name": "HSE06 supercell at one k-point, with the atoms relaxed from where r²SCAN left them after a search in PBEsol, and corrected for its size, with r²SCAN's changes of energy in a larger supercell of 200 atoms", "program": "Our DFT code, after the semilocal runs in VASP 6.6.1, with our own scripts for the search, the relaxations and the size correction", "known_error": "Levels of a 4f shell weren't checked against measurement. In r²SCAN, Eu's lay 1.1 and 2.9 eV nearer the valence band, in two crystals, than an empirical model of spectra puts them."}, "values": {"host_band_gap_eV": 5.48, "stable_charges": [1, 0], "transition_levels": [{"charges": "+1/0", "above_valence_band_eV": 1.82, "below_conduction_band_eV": 3.65}], "capture_of_a_carrier": {"charge_before": 1, "captures": "electron", "zero_phonon_line_eV": 3.65, "relaxation_energy_eV": 0.95, "mean_phonon_energy_meV": 69, "huang_rhys_factor": 13.7, "classical_barrier_to_nonradiative_capture_eV": 1.92, "emission_peak_if_radiative_eV": 2.7, "emission_width_at_300_K_eV": 0.65}}}, "DD-RSH-CAM": {"method": {"name": "DD-RSH-CAM supercell at one k-point, with the atoms relaxed from where r²SCAN left them after a search in PBEsol, and corrected for its size, with r²SCAN's changes of energy in a larger supercell of 200 atoms", "program": "Our DFT code, after the semilocal runs in VASP 6.6.1, with our own scripts for the search, the relaxations and the size correction", "known_error": "Levels of a 4f shell weren't checked against measurement. In r²SCAN, Eu's lay 1.1 and 2.9 eV nearer the valence band, in two crystals, than an empirical model of spectra puts them."}, "values": {"host_band_gap_eV": 6.42, "stable_charges": [1, 0], "transition_levels": [{"charges": "+1/0", "above_valence_band_eV": 2.47, "below_conduction_band_eV": 3.95}], "capture_of_a_carrier": {"charge_before": 1, "captures": "electron", "zero_phonon_line_eV": 3.95, "relaxation_energy_eV": 1.15, "mean_phonon_energy_meV": 69, "huang_rhys_factor": 16.7, "classical_barrier_to_nonradiative_capture_eV": 1.7, "emission_peak_if_radiative_eV": 2.8, "emission_width_at_300_K_eV": 0.71}}}}, "agreement": "The functionals r²SCAN, HSE06 and DD-RSH-CAM agree that this defect can turn positive (a donor level), and that it is stable at a charge of +1 and 0. A level counts here however deep it is, and needn't dope the crystal. The one level that can be compared is (+1/0): r²SCAN, HSE06 and DD-RSH-CAM put it 44%, 33% and 38% of the way up their gaps, and differ by 11% of the gap. These results aren't independent: the hybrids start from r²SCAN's structures and spins, or from each other's, and try no other charge, and r²SCAN takes HSE06's band edges.", "formation_energy_from_the_elements_in_mid_gap": {"about": "The guest comes from its element at 0 K, and any atom that it replaces returns to its own, so no compound limits their chemical potentials. The Fermi level is in the middle of HSE06's gap, and each method has its own lowest charge there. The elements have r²SCAN's structures and magnetic orders in each method, but for weak moments and moves worth under 0.05 eV, and any change that r²SCAN found in a larger supercell is added in each. Unless it's noted otherwise, the r²SCAN and rev-vdW-DF2 values are VASP's, shifted by our DFT code's difference from it on single points in r²SCAN. The HSE06 value comes from the same code and supercells as its levels, with no dispersion forces. The rev-vdW-DF2 value comes from single points in VASP on r²SCAN's structures and spins, at each charge within 0.5 eV of the lowest in r²SCAN. HSE06's and rev-vdW-DF2's formation energies haven't been checked against measurements. HSE06's value rests on elemental Ce and La, and a hybrid is poorly suited to a metal with partly filled d bands.", "r²SCAN": {"program": "VASP, shifted towards our DFT code", "charge": 0, "energy_eV": 0.2}, "HSE06": {"program": "our DFT code", "charge": 0, "energy_eV": -0.6, "by_charge_with_fermi_level_at_valence_band_top_eV": {"+1": -2.43, "0": -0.6}}, "rev-vdW-DF2": {"program": "VASP, shifted towards our DFT code", "charge": 0, "energy_eV": 0.62}, "agreement": {"on_the_sign": "they disagree", "spread_eV": 1.22, "spread_as_percent_of_the_mean_size": 258}}, "explaining_quantities": {"about": "These are for the first supercell, and the charges that came out stable, except those whose energy is only an estimate. Each functional relaxes from the last one's structure, and stops once it's predicted to gain under 8 meV more (16 in r²SCAN, after its first step), so distances may be a few hundredths of an Å off its own minimum, or still the last one's. One k-point can split bonds that should be equal, by as much as 6% for a soft centre in a narrow gap, and so a splitting of that size doesn't show a real distortion. A guest's move off its site may be false too. Orbitals are Kohn–Sham ones at the supercell's one k-point, which misses the band edges, and count from that functional's own valence-band top with no correction for the cell's charge, so they aren't transition levels. The nearest atoms needn't all be bonded.", "host_band_edges_on_r²SCAN's_structure_with_the_mean_potentials_aligned": {"r²SCAN": {"valence_band_top_eV": 0.0, "conduction_band_bottom_eV": 4.39}, "HSE06": {"valence_band_top_eV": -0.78, "conduction_band_bottom_eV": 4.54}}, "host_static_permittivity_in_r²SCAN_principal_values": [26.1, 26.1, 29.2], "r²SCAN": {"moments_and_shares": "within VASP's atomic spheres", "nearest_atoms_of_the_replaced_atom_Å": {"O": [2.52, 2.52, 2.52, 2.68, 2.68, 2.68, 2.68, 2.68, 2.68, 2.84, 2.85, 2.85]}, "by_charge": {"+1": {"nearest_atoms_Å": {"O": [2.4, 2.4, 2.4, 2.62, 2.63, 2.64, 2.64, 2.65, 2.66, 2.85, 2.86, 2.86]}, "guest_off_its_site_Å": 0.0, "largest_move_of_a_host_atom_Å": 0.13, "the_cell's_moment_μB": 0, "highest_filled_orbital": {"eV": -0.12, "percent_on_the_guest": 0}, "lowest_empty_orbital": {"eV": 1.18, "percent_on_the_guest": 98}}, "0": {"nearest_atoms_Å": {"O": [2.49, 2.51, 2.52, 2.66, 2.67, 2.67, 2.68, 2.69, 2.7, 2.84, 2.85, 2.85]}, "guest_off_its_site_Å": 0.0, "largest_move_of_a_host_atom_Å": 0.03, "the_cell's_moment_μB": 1, "moment_on_the_guest_μB": 0.97, "highest_filled_orbital": {"eV": 2.8, "percent_on_the_guest": 99}, "lowest_empty_orbital": {"eV": 3.89, "percent_on_the_guest": 100}}}}, "HSE06": {"moments_and_shares": "Hirshfeld's and Voronoi's, in our DFT code", "nearest_atoms_of_the_replaced_atom_Å": {"O": [2.49, 2.49, 2.5, 2.68, 2.68, 2.69, 2.69, 2.69, 2.69, 2.86, 2.88, 2.88]}, "by_charge": {"+1": {"nearest_atoms_Å": {"O": [2.33, 2.33, 2.34, 2.6, 2.61, 2.63, 2.63, 2.66, 2.66, 2.89, 2.89, 2.9]}, "guest_off_its_site_Å": 0.01, "largest_move_of_a_host_atom_Å": 0.17, "the_cell's_moment_μB": 0, "highest_filled_orbital": {"eV": -0.12, "percent_on_the_guest": 0}, "lowest_empty_orbital": {"eV": 2.7, "percent_on_the_guest": 95}}, "0": {"nearest_atoms_Å": {"O": [2.47, 2.48, 2.49, 2.66, 2.67, 2.67, 2.69, 2.7, 2.71, 2.86, 2.88, 2.88]}, "guest_off_its_site_Å": 0.01, "largest_move_of_a_host_atom_Å": 0.03, "the_cell's_moment_μB": 1, "moment_on_the_guest_μB": 0.99, "highest_filled_orbital": {"eV": 1.66, "percent_on_the_guest": 96}, "lowest_empty_orbital": {"eV": 5.9, "percent_on_the_guest": 6}}}}, "DD-RSH-CAM": {"moments_and_shares": "Hirshfeld's and Voronoi's, in our DFT code", "nearest_atoms_of_the_replaced_atom_Å": {"O": [2.5, 2.51, 2.51, 2.68, 2.68, 2.68, 2.69, 2.69, 2.69, 2.86, 2.86, 2.87]}, "by_charge": {"+1": {"nearest_atoms_Å": {"O": [2.31, 2.31, 2.32, 2.58, 2.59, 2.62, 2.62, 2.65, 2.66, 2.89, 2.9, 2.9]}, "guest_off_its_site_Å": 0.01, "largest_move_of_a_host_atom_Å": 0.2, "the_cell's_moment_μB": 0, "highest_filled_orbital": {"eV": -0.12, "percent_on_the_guest": 0}, "lowest_empty_orbital": {"eV": 4.95, "percent_on_the_guest": 95}}, "0": {"nearest_atoms_Å": {"O": [2.46, 2.49, 2.5, 2.66, 2.67, 2.67, 2.69, 2.7, 2.71, 2.85, 2.87, 2.88]}, "guest_off_its_site_Å": 0.0, "largest_move_of_a_host_atom_Å": 0.04, "the_cell's_moment_μB": 1, "moment_on_the_guest_μB": 0.99, "highest_filled_orbital": {"eV": 0.49, "percent_on_the_guest": 93}, "lowest_empty_orbital": {"eV": 6.93, "percent_on_the_guest": 4}}}}}, "structure": {"host": {"relaxed_in": "r²SCAN", "relaxed_by": "our DFT code", "cell": {"a": 5.369, "c": 13.111}, "sites": [["La", "6a", 0, 0, 0.25], ["Al", "6b", 0, 0, 0], ["O", "18e", 0.47, 0, 0.25]], "starting_structure": "a measured one from the Crystallography Open Database"}, "defect_in_r²SCAN": {"supercell_vectors_Å": [[-5.369, 3.1, 8.74], [-5.369, -3.1, -8.74], [0.0, -6.199, 8.74]], "the_16_nearest_atoms_from_the_guest_by_charge_Å": {"+1": [["O", 2.39, -0.01, 0.01], ["O", -1.21, 2.07, -0.01], ["O", -1.2, -2.08, 0.0], ["O", 0.18, -1.51, 2.13], ["O", -1.41, -0.59, -2.14], ["O", -1.41, 0.61, 2.15], ["O", 1.23, -0.91, -2.15], ["O", 1.23, 0.93, 2.16], ["O", 0.18, 1.53, -2.16], ["O", 1.42, 2.47, 0.0], ["O", 1.42, -2.48, -0.01], ["O", -2.86, -0.01, 0.01], ["Al", 0.0, 0.0, 3.27], ["Al", 0.0, 0.0, -3.28], ["Al", 2.67, 1.56, 1.09], ["Al", 0.01, -3.09, 1.09]], "0": [["O", -1.25, 2.15, -0.01], ["O", 2.51, -0.01, 0.02], ["O", -1.25, -2.18, 0.0], ["O", 1.26, -0.9, -2.17], ["O", 0.16, -1.54, 2.17], ["O", -1.42, -0.63, -2.17], ["O", -1.42, 0.63, 2.18], ["O", 1.26, 0.92, 2.19], ["O", 0.17, 1.56, -2.2], ["O", 1.43, 2.45, -0.01], ["O", -2.85, -0.01, 0.01], ["O", 1.42, -2.48, -0.01], ["Al", 0.0, 0.0, -3.28], ["Al", 0.0, 0.0, 3.28], ["Al", -2.68, 1.54, 1.09], ["Al", 0.0, 3.1, -1.09]]}}}, "notes": {"on all the methods": ["Charges from +1 to −3 were calculated, in a supercell of 80 atoms whose images lie 10.7 Å apart. There, at one mean-value k-point, away from Γ, VASP relaxed 38 defect structures with PBEsol, and then, with r²SCAN, the best at each charge that the defect held. A relaxation stops, often at its first step in the second functional, once it is predicted to gain under 4 meV more in the first or 8 meV in the second (16 after its first step), and that gain is counted. One that runs out of steps may have up to 50 meV left. The size correction (after Kumagai and Oba) uses a static permittivity of 26 to 29 by axis. Of the structures in PBEsol, 12 began from random distortions, at charges of +1, 0 and −1. Where PBEsol left other forms near the best there, the lowest few were relaxed in r²SCAN too. That stage, with its finds carried to nearby charges, lowered the first supercell's own state by 0.05 eV at −1. Since the first supercell's size can decide between close structures, three more of them, at charges of +1, 0 and −1, were relaxed in r²SCAN in a larger one too. No clearly lower state came of that.", "Only the nearest neighbours are listed, so longer bonds may be left out.", "Every value leaves out spin–orbit coupling, which in r²SCAN hardly changes the host's gap.", "The host was relaxed with its symmetry kept. On a coarser k-mesh that both codes took, VASP's gap with the supercell's PAW files differs from our DFT code's in HSE06 by +0.005 eV (+0.1%), and in DD-RSH-CAM by +0.012 eV (+0.2%).", "DD-RSH-CAM's share of exact exchange comes from the electronic permittivity in r²SCAN, and wasn't made self-consistent. Fitted to the screening in the random-phase approximation on r²SCAN's bands, its inverse range is 1.53 Å⁻¹.", "The search can still miss a lower structure. In 91 settled defects of a random sample, twelve further random starting structures at each charge that they held lowered the least energy at some Fermi level by over 0.1 eV in 11, in r²SCAN's first supercell. The median of those falls was 0.4 eV (17% of the gap), and the largest 1.9 eV. Counting unstable charges too, 27 of 424 states fell by over 0.1 eV. This record's values include no such further random structures.", "At a charge of −1, the stage with random starts replaced the search's earlier state, for a gain of under 0.5 eV. That earlier state may not have gone on to any larger supercell or hybrid, where it could be the lower. ", "To scale any error here, 0.1 eV is 1.9% of this crystal's gap in HSE06. The tests and other runs of ours that the methods' notes cite mostly used earlier builds of the programs."], "on r²SCAN": ["Aligned by the mean electrostatic potential, HSE06's valence-band top lies 0.78 eV below r²SCAN's, and its conduction-band bottom 0.14 eV above r²SCAN's, whose gap is 4.39 eV with the supercell's settings. Unless it is said below, a deep level stays put while those edges move, so its depth changes by that edge's shift.", "With r²SCAN, VASP also relaxed the states that are stable or nearly so in a larger supercell, of 200 atoms whose images lie 14.2 Å apart, and corrected them likewise. That changed their energies by −0.05 eV at +1, +0.03 eV at 0 and −0.09 eV at −1. The results include those changes, while the structures and the relaxation that follows a capture are the first cell's. Any other charge takes the change of the nearest one that was repeated. Counting from the valence-band top, the first cell alone gave (+1/0) at 2.26 eV.", "No negative state was found to be stable in the gap (though the crossing (0/−1) lies only 0.02 eV inside the conduction band).", "At a charge of +1, it has 12 O at 2.40 to 2.86 Å, where La had 12 O at 2.52 to 2.85 Å. At a charge of 0, with one unpaired electron and 97% of the atoms' spin on one Ce, it has 12 O at 2.49 to 2.85 Å, where La had 12 O at 2.52 to 2.85 Å.", "At a charge of +1 the defect can capture an electron from the conduction-band bottom, which frees 2.99 eV. The atoms then move, by 1.2 amu^½ Å in mass-weighted distance, and give 0.73 eV to phonons, so the emission peaks at 2.25 eV. Of that relaxation, 0.39 eV is the correction for the cell's size, mostly for the ions' polarisation beyond it. The motion and its forces are only those within the cell. By the forces that set off that motion, the phonons' mean energy is 68 meV, and so the Huang–Rhys factor is 11. That makes the band 0.53 eV wide at half its height in the cold, and 0.57 eV at 300 K. The two states' parabolas cross 1.7 eV up, which is the classical barrier to capture without light. Any error in HSE06's gap passes into these energies. Stiff modes rule the phonons' mean energy, so the Huang–Rhys factor is a lower bound. This isn't the light of a transition within Ce's own d or f shells, which wasn't calculated. In our tests of an earlier version of this method in GaN, emission peaks were 0.15 to 0.9 eV too low, or 4 to 26% of its gap.", "Where Ce has a partly filled d or f shell, its levels are less sure, since r²SCAN misplaces such a shell. Spin–orbit coupling is left out, though it is strong in the f shell of Ce. Much of the conduction-band bottom lies on La, whose 4f levels r²SCAN misplaces, so the defect's levels are less sure than usual.", "No formation energy is given at a charge of −3, where the spin that lay lowest in PBEsol had some of its charge in a band, so that the one that was kept may be an excited state.", "At a charge of −1, where it isn't stable, the last carriers may be the band's own, which only so small a cell holds near the defect. HSE06 often makes so wide a gap too narrow, by a few tenths of an eV or, in the widest, by over 2 eV, so levels may lie further from one edge or both than is given, and one just inside the true gap may be missed. The edges' error also passes into the formation energies of charged states, and of those with a shallow or localised carrier.", "The formation energies count from the elements at 0 K, and not from a real growth, since a compound that limits that is held out so that predictions can be checked on it. So they don't tell how readily the defect forms, and may be below zero."], "on HSE06": ["Our DFT code then relaxed the perfect cell and five of the defect's structures in HSE06, on the same lattice. The perfect cell's atoms moved by up to 0.03 Å, which gained 0.03 eV, and the defect's structures were given the same moves beforehand. The valence-band top and the gap of 5.48 eV are HSE06's by our DFT code for the crystal's own cell, whose atoms were relaxed likewise, but on a k-mesh and with its symmetry kept. That widened the gap by 0.16 eV.", "At each structure's end our DFT code searched for a lower electronic state, with the net spin free. The atoms were held in that search, so it can miss a state that is lower only once they have moved. For the states that count it found none more than 0.03 eV lower.", "With r²SCAN, VASP also relaxed the states that are stable or nearly so in a larger supercell, of 200 atoms whose images lie 14.2 Å apart, and corrected them likewise. That changed their energies by −0.05 eV at +1, +0.03 eV at 0 and −0.09 eV at −1. HSE06 wasn't run in that cell, and its energies at those charges are given the same changes. Any other charge takes the change of the nearest one that was repeated.", "As the Fermi level rises through the gap, the defect's charge goes from +1 to 0. (+1/0) lies 1.82 eV above the valence-band top and 3.65 eV below the conduction-band bottom. No negative state was found to be stable in the gap.", "Counting from the valence-band top, the study from r²SCAN's energies, in HSE06's gap of 5.32 eV on r²SCAN's structure, has (+1/0) at 2.33 eV.", "At a charge of +1, it has 12 O at 2.33 to 2.90 Å, where La had 12 O at 2.49 to 2.87 Å. At a charge of 0, with one unpaired electron and 99% of the atoms' spin on one Ce, it has 12 O at 2.47 to 2.88 Å, where La had 12 O at 2.49 to 2.87 Å.", "In HSE06 some of the charge is in a band at a charge of −1 and −3, so those are left out.", "The defect's own relaxation in HSE06 gained 0.04 eV at +1 and 0.02 eV at 0.", "At a charge of +1 the defect can capture an electron from the conduction-band bottom, which frees 3.65 eV. The atoms then move, by 1.5 amu^½ Å in mass-weighted distance, and give 0.95 eV to phonons, so the emission peaks at 2.70 eV. Of that relaxation, 0.41 eV is the correction for the cell's size, mostly for the ions' polarisation beyond it. The motion and its forces are only those within the cell. By the forces that set off that motion, the phonons' mean energy is 69 meV, and so the Huang–Rhys factor is 14. That makes the band 0.60 eV wide at half its height in the cold, and 0.65 eV at 300 K. The two states' parabolas cross 1.9 eV up, which is the classical barrier to capture without light. Any error in HSE06's gap passes into these energies. Stiff modes rule the phonons' mean energy, so the Huang–Rhys factor is a lower bound. This isn't the light of a transition within Ce's own d or f shells, which wasn't calculated. This hybrid's light, as it's calculated here, wasn't checked against measurement.", "Where Ce has a partly filled d or f shell, its levels are less sure, since its starting structures and spins come from semilocal functionals, and a hybrid too can misplace such a shell. Spin–orbit coupling is left out, though it is strong in the f shell of Ce. Much of the conduction-band bottom lies on La, whose 4f levels r²SCAN misplaces, so the defect's levels are less sure than usual.", "These further numbers aren't settled. A state at a charge of −1 isn't counted, since some of the charge is in a band. If it is counted, then by HSE06's own states, at +1, 0, −1 and −3, (0/−1) lies 0.07 eV below the conduction-band bottom. The energy of so spread an electron depends on the cell. At its one k-point, the perfect crystal's lowest empty level lies 0.41 eV above the conduction-band bottom, and the electron gains up to 0.15 eV by exchange with itself.", "HSE06 often makes so wide a gap too narrow, by a few tenths of an eV or, in the widest, by over 2 eV, so levels may lie further from one edge or both than is given, and one just inside the true gap may be missed."], "on DD-RSH-CAM": ["Our DFT code then relaxed the perfect cell and five of the defect's structures in DD-RSH-CAM, on the same lattice. The perfect cell's atoms moved by up to 0.02 Å, which gained 0.02 eV, and the defect's structures were given the same moves beforehand. The valence-band top and the gap of 6.42 eV are DD-RSH-CAM's by our DFT code for the crystal's own cell, whose atoms were relaxed likewise, but on a k-mesh and with its symmetry kept. That widened the gap by 0.10 eV. DD-RSH-CAM's share of exact exchange falls from 100% at short range to 23% at long range, which is the inverse of the crystal's electronic permittivity, and is half way between at 0.3 Å.", "At each structure's end our DFT code searched for a lower electronic state, with the net spin free. The atoms were held in that search, so it can miss a state that is lower only once they have moved. For the states that count it found none more than 0.03 eV lower.", "With r²SCAN, VASP also relaxed the states that are stable or nearly so in a larger supercell, of 200 atoms whose images lie 14.2 Å apart, and corrected them likewise. That changed their energies by −0.05 eV at +1, +0.03 eV at 0 and −0.09 eV at −1. DD-RSH-CAM wasn't run in that cell, and its energies at those charges are given the same changes. Any other charge takes the change of the nearest one that was repeated.", "As the Fermi level rises through the gap, the defect's charge goes from +1 to 0. (+1/0) lies 2.47 eV above the valence-band top and 3.95 eV below the conduction-band bottom. No negative state was found to be stable in the gap.", "Counting from the valence-band top, the study from r²SCAN's energies, in HSE06's gap of 5.3 eV, has (+1/0) at 2.33 eV. That puts (+1/0) 2.99 eV below HSE06's conduction-band bottom.", "At a charge of +1, it has 12 O at 2.31 to 2.90 Å, where La had 12 O at 2.51 to 2.86 Å. At a charge of 0, with one unpaired electron and 99% of the atoms' spin on one Ce, it has 12 O at 2.46 to 2.88 Å, where La had 12 O at 2.51 to 2.86 Å.", "In DD-RSH-CAM some of the charge is in a band at a charge of −1 and −3, so those are left out.", "The defect's own relaxation in DD-RSH-CAM gained 0.08 eV at +1 and 0.02 eV at 0.", "At a charge of +1 the defect can capture an electron from the conduction-band bottom, which frees 3.95 eV. The atoms then move, by 1.7 amu^½ Å in mass-weighted distance, and give 1.15 eV to phonons, so the emission peaks at 2.80 eV. Of that relaxation, 0.43 eV is the correction for the cell's size, mostly for the ions' polarisation beyond it. The motion and its forces are only those within the cell. By the forces that set off that motion, the phonons' mean energy is 69 meV, and so the Huang–Rhys factor is 17. That makes the band 0.66 eV wide at half its height in the cold, and 0.71 eV at 300 K. The two states' parabolas cross 1.7 eV up, which is the classical barrier to capture without light. Any error in DD-RSH-CAM's gap passes into these energies. Stiff modes rule the phonons' mean energy, so the Huang–Rhys factor is a lower bound. This isn't the light of a transition within Ce's own d or f shells, which wasn't calculated. This hybrid's light, as it's calculated here, wasn't checked against measurement.", "Where Ce has a partly filled d or f shell, its levels are less sure, since its starting structures and spins come from semilocal functionals, and a hybrid too can misplace such a shell. Spin–orbit coupling is left out, though it is strong in the f shell of Ce. Much of the conduction-band bottom lies on La, whose 4f levels r²SCAN misplaces, so the defect's levels are less sure than usual.", "These further numbers aren't settled. A state at a charge of −1 isn't counted, since some of the charge is in a band. If it is counted, then by DD-RSH-CAM's own states, at +1, 0, −1 and −3, (0/−1) lies 0.24 eV below the conduction-band bottom. The energy of so spread an electron depends on the cell. At its one k-point, the perfect crystal's lowest empty level lies 0.48 eV above the conduction-band bottom, and the electron gains up to 0.42 eV by exchange with itself.", "In our tests on oxides of Zn, Cd or main-group metals, DD-RSH-CAM's gap was usually wider than the measured one, in nine of them by 0.7 eV on average. So this gap may be too wide, and levels may lie nearer one edge or both than is given."]}, "run_times": ["HSE06 single point, with a search for lower states, in our DFT code, 2 runs (80 atoms): 240 to 1,501 s each on 8 vCPUs (AMD EPYC).", "HSE06 relaxation, with a search for lower states, in our DFT code, 6 runs (80 atoms): 300 to 3,773 s each on 8 vCPUs (AMD EPYC, Intel Xeon).", "HSE06 band edges of the host in our DFT code (10 atoms): 9 s on 16 vCPUs (AMD EPYC).", "HSE06 relaxation of the host's own cell in our DFT code (10 atoms): 35 s on 8 vCPUs (Intel Xeon).", "HSE06 band edges of the host in our DFT code (10 atoms): 36 s on 8 vCPUs (Intel Xeon).", "DD-RSH-CAM single point, with a search for lower states, in our DFT code, 2 runs (80 atoms): 349 to 2,248 s each on 8 vCPUs (AMD EPYC).", "DD-RSH-CAM relaxation, with a search for lower states, in our DFT code, 6 runs (80 atoms): 354 to 6,214 s each on 8 vCPUs (AMD EPYC).", "DD-RSH-CAM band edges of the host in our DFT code (10 atoms): 19 s on 16 vCPUs (AMD EPYC).", "DD-RSH-CAM relaxation of the host's own cell in our DFT code (10 atoms): 54 s on 8 vCPUs (Intel Xeon).", "DD-RSH-CAM band edges of the host in our DFT code (10 atoms): 38 s on 8 vCPUs (AMD EPYC).", "HSE06 single point of a reference in our DFT code, 2 runs (1 to 4 atoms): 25 to 67 s each on 8 vCPUs (AMD EPYC).", "r²SCAN single point, with a search for lower states, in our DFT code, 3 runs (80 atoms): 42 to 166 s each on 8 vCPUs (AMD EPYC).", "r²SCAN single point of a reference in our DFT code, 2 runs (1 to 4 atoms): 3 to 5 s each on 8 vCPUs (AMD EPYC).", "G₀W₀ of the host in our DFT code (10 atoms): 23 s on 16 vCPUs (Intel Xeon).", "G₀W₀ of a doped supercell in our DFT code (80 atoms): 71 s on 16 vCPUs (AMD EPYC)."]}